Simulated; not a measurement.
{"formula": "InGa2As3", "space_group": "Cc", "property": "Raman spectrum", "method": {"name": "harmonic modes at Γ, from force constants by displacements in r²SCAN+rVV10, and Born charges and Raman tensors by perturbation theory in r²SCAN, with Placzek's formula for a powder's areas at 532 nm and 300 K, off resonance", "program": "The DFT code, with our own scripts for the modes, their symmetries and their areas", "known_error": "In our tests on 40 insulators, half of 110 measured Raman lines were met within 1.4%, and nine in ten within 7%."}, "notes": ["Strongest means of largest area. Widths aren't calculated, and a narrow line may stand taller.", "Only a few kinds of bond are examined in naming a mode's motion, so it may also stretch others.", "Stability away from Γ wasn't calculated."], "caution": "Some of these results are doubtful; see the notes after them.", "structure": {"cell": {"a": 7.085, "b": 12.295, "c": 7.073, "beta": 109.27}, "sites": [["In", "4a", 0, 0.086, 0], ["Ga", "4a", 0.0003, 0.417, -0.0001], ["Ga", "4a", 0.4992, 0.246, -0.0006], ["As", "4a", 0.364, 0.4071, 0.1102], ["As", "4a", 0.3675, 0.2399, 0.6302], ["As", "4a", 0.3918, 0.0817, 0.1321]], "relaxed_in": "r²SCAN+rVV10", "starting_structure": "a calculated one from the Alexandria database"}, "values": {"lines_allowed_by_symmetry": 33, "strongest_line_cm-1": null, "strongest_line_percent_of_area": null, "strongest_line_efficiency_1e-9_per_cm_per_sr": null, "total_efficiency_1e-9_per_cm_per_sr": null, "lines": [{"frequency_cm-1": 53, "symmetry": "A″", "area_percent_of_strongest": null, "kinetic_energy_and_motion": "In 40%, As 40%, Ga 19%"}, {"frequency_cm-1": 53, "symmetry": "A′", "area_percent_of_strongest": null, "kinetic_energy_and_motion": "As 41%, In 35%, Ga 23%"}, {"frequency_cm-1": 66, "symmetry": "A″", "area_percent_of_strongest": null, "kinetic_energy_and_motion": "In 41%, As 37%, Ga 22%"}, {"frequency_cm-1": 71, "symmetry": "A′", "area_percent_of_strongest": null, "kinetic_energy_and_motion": "As 39%, Ga 31%, In 30%"}, {"frequency_cm-1": 78, "symmetry": "A′", "area_percent_of_strongest": null, "kinetic_energy_and_motion": "Ga 38%, As 36%, In 26%"}, {"frequency_cm-1": 83, "symmetry": "A″", "area_percent_of_strongest": null, "kinetic_energy_and_motion": "Ga 47%, As 38%, In 16%"}, {"frequency_cm-1": 94, "symmetry": "A″", "area_percent_of_strongest": null, "kinetic_energy_and_motion": "In 34%, As 33%, Ga 33%"}, {"frequency_cm-1": 97, "symmetry": "A′", "area_percent_of_strongest": null, "kinetic_energy_and_motion": "Ga 38%, As 35%, In 26%"}, {"frequency_cm-1": 104, "symmetry": "A′", "area_percent_of_strongest": null, "kinetic_energy_and_motion": "Ga 50%, As 37%"}, {"frequency_cm-1": 106, "symmetry": "A″", "area_percent_of_strongest": null, "kinetic_energy_and_motion": "Ga 51%, As 37%"}, {"frequency_cm-1": 170, "symmetry": "A′", "area_percent_of_strongest": null, "kinetic_energy_and_motion": "As 39%, Ga 37%, In 24%"}, {"frequency_cm-1": 174, "symmetry": "A″", "area_percent_of_strongest": null, "kinetic_energy_and_motion": "Ga 39%, In 32%, As 29%"}, {"frequency_cm-1": 177, "symmetry": "A″", "area_percent_of_strongest": null, "kinetic_energy_and_motion": "Ga 50%, As 35%, In 15%"}, {"frequency_cm-1": 180, "symmetry": "A′", "area_percent_of_strongest": null, "kinetic_energy_and_motion": "Ga 48%, As 34%, In 18%"}, {"frequency_cm-1": 189, "symmetry": "A″", "area_percent_of_strongest": null, "kinetic_energy_and_motion": "As 66%, Ga 21%; stretches In–As"}, {"frequency_cm-1": 201, "symmetry": "A′", "area_percent_of_strongest": null, "kinetic_energy_and_motion": "As 72%, In 17%; stretches In–As"}, {"frequency_cm-1": 202, "symmetry": "A″", "area_percent_of_strongest": null, "kinetic_energy_and_motion": "As 52%, Ga 36%"}, {"frequency_cm-1": 208, "symmetry": "A″", "area_percent_of_strongest": null, "kinetic_energy_and_motion": "As 71%, Ga 17%"}, {"frequency_cm-1": 211, "symmetry": "A′", "area_percent_of_strongest": null, "kinetic_energy_and_motion": "As 76%"}, {"frequency_cm-1": 223, "symmetry": "A″", "area_percent_of_strongest": null, "kinetic_energy_and_motion": "As 77%, In 19%; stretches In–As"}, {"frequency_cm-1": 226, "symmetry": "A′", "area_percent_of_strongest": null, "kinetic_energy_and_motion": "As 67%, In 31%; stretches In–As"}, {"frequency_cm-1": 231, "symmetry": "A″", "area_percent_of_strongest": null, "kinetic_energy_and_motion": "As 52%, Ga 41%; stretches Ga–As and In–As"}, {"frequency_cm-1": 234, "symmetry": "A″", "area_percent_of_strongest": null, "kinetic_energy_and_motion": "As 58%, Ga 28%; stretches In–As and Ga–As"}, {"frequency_cm-1": 240, "symmetry": "A′", "area_percent_of_strongest": null, "kinetic_energy_and_motion": "As 57%, Ga 32%; stretches Ga–As and In–As"}, {"frequency_cm-1": 243, "symmetry": "A′", "area_percent_of_strongest": null, "kinetic_energy_and_motion": "As 56%, Ga 42%; stretches Ga–As"}, {"frequency_cm-1": 248, "symmetry": "A″", "area_percent_of_strongest": null, "kinetic_energy_and_motion": "As 58%, Ga 37%; stretches Ga–As"}, {"frequency_cm-1": 249, "symmetry": "A′", "area_percent_of_strongest": null, "kinetic_energy_and_motion": "As 51%, Ga 45%; stretches Ga–As"}, {"frequency_cm-1": 250, "symmetry": "A″", "area_percent_of_strongest": null, "kinetic_energy_and_motion": "As 57%, Ga 41%; stretches Ga–As"}, {"frequency_cm-1": 255, "symmetry": "A′", "area_percent_of_strongest": null, "kinetic_energy_and_motion": "As 52%, Ga 47%; stretches Ga–As"}, {"frequency_cm-1": 258, "symmetry": "A″", "area_percent_of_strongest": null, "kinetic_energy_and_motion": "As 57%, Ga 43%; stretches Ga–As"}, {"frequency_cm-1": 258, "symmetry": "A′", "area_percent_of_strongest": null, "kinetic_energy_and_motion": "As 58%, Ga 41%; stretches Ga–As"}, {"frequency_cm-1": 265, "symmetry": "A″", "area_percent_of_strongest": null, "kinetic_energy_and_motion": "As 57%, Ga 43%; stretches Ga–As"}, {"frequency_cm-1": 265, "symmetry": "A′", "area_percent_of_strongest": null, "kinetic_energy_and_motion": "As 57%, Ga 43%; stretches Ga–As"}], "optical_modes_by_where_symmetry_allows_them": {"Raman and infrared": "16A′ + 17A″"}, "mean_electronic_permittivity": 12.02}, "ground_state": {"method": "r²SCAN+rVV10", "program": "dft", "energy_above_hull_meV_per_atom": 11, "magnetic_order": "none"}, "notes_on_the_results": {"notes": ["In r²SCAN+rVV10 the least direct gap is only 0.64 eV, under our limit of 0.7 eV, below which a response of third order depends strongly on the gap, and may not be converged. So the lines' areas are unsettled, and nothing that rests on them counts as a value.", "By the unsettled areas, the line of largest area, at 240 cm⁻¹ and of symmetry A′, has an efficiency of 1281 × 10⁻⁹ per cm and steradian, and 11% of the area of all the transverse lines. Together, they have 11237 × 10⁻⁹ per cm and steradian.", "The line at 255 cm⁻¹ is 99% as strong as the strongest, so a small error could make them change places.", "In the vibration at 240 cm⁻¹, with the largest move of an atom taken as 0.1 Å, the first-order changes of length include −0.12 to +0.13 Å for Ga–As (2.44 to 2.47 Å long, and changing most at 2.46) and −0.13 to +0.13 Å for In–As (2.60 to 2.62 Å long).", "For the three strongest lines by the unsettled areas, the sites with at least 15% of the kinetic energy are: As2 (27%), As3 (26%) and Ga1 (21%) in the A′ line at 240 cm⁻¹; As3 (35%) and Ga1 (35%) in the A′ line at 255 cm⁻¹; Ga2 (34%), As1 (24%) and As2 (17%) in the A′ line at 249 cm⁻¹. An element's sites are numbered in the structure's order.", "With a least direct gap of only 0.64 eV in r²SCAN+rVV10, the Raman strengths are rough, and in our test a gap of 1.2 eV gave ZnO the wrong strongest line. They grow fast as a gap narrows, so any error in the gap shows in them, and a laser of 2.33 eV that is near the real gap, or above it, gives other strengths, by resonance.", "Polar modes are given at their transverse frequencies, with only the Raman area that is scattered within about 15 cm⁻¹ of those. Their longitudinal and oblique waves scatter at other frequencies, up to 279 cm⁻¹, and are left out of the lines, the total and the shares.", "The remaining notes are on the crystal's structure and ground state.", "At its size, the gap in r²SCAN+rVV10 is typically 20 to 40% too narrow, by our tests, and can be under half the real one."]}, "run_times": {"this_property": ["r²SCAN+rVV10 finite-difference Γ-point phonons with their ground state (12 atoms, 135 k-points): 7.6 min on 16 vCPUs (AMD EPYC).", "r²SCAN DFPT permittivity and Born charges with their ground state (12 atoms, 135 k-points, further k-points of its own for the field's response): 2.9 min on 16 vCPUs (AMD EPYC).", "r²SCAN DFPT Raman tensors and χ⁽²⁾ with their ground state (12 atoms, 4×4×4 k-mesh, 8×8×8 k-mesh for the density and further k-points of its own for the field's response): 67 min on 16 vCPUs (AMD EPYC).", "Together these used 21 vCPU-hours."]}}